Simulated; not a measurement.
{"material": "amorphous Si₀.₈Al₀.₂O₁.₉ on Si", "family": "amorphous insulators on silicon, germanium and other cubic channels", "design": {"channel": "Si", "host": "Si", "guest": "Al", "share": 0.2, "nitrogen": 0}, "what": "one periodic stack of amorphous Si₀.₈Al₀.₂O₁.₉ and Si(001), with two interfaces", "formula": "Al8O92Si120", "method": "A stack is periodic, with two abrupt interfaces on Si(001), and has no native oxide, interlayer, hydrogen or fixed charge. The insulator has just enough extra anions to take the electrons of the faces' cut bonds. The insulator was melted and quenched between the faces by the learned potential PET-MAD, with every mass set to 25 u, under restraints that keep the channel whole, its back bonds free of anions, the anions apart and the film unpolarised. Then r²SCAN relaxed it for up to about eight steps at one k-point, with the channel's inner planes held, and lined up the two sides by the potentials at their atoms. The insulator's edges are medians over 6 cells of the glass alone, which PET-MAD quenched and r²SCAN relaxed. They are from PBE0 with 1/ε∞ of exact exchange, in one snapshot of PET-MAD's zero-point and 300 K vibrations. The channel's edges are HSE06's at r²SCAN's lattice, with the valence edge raised as spin–orbit coupling raises r²SCAN's. The code is our DFT code, but for the channel's lattice and spin–orbit shift and the glass's ε∞, which are VASP's.", "check_against_measurements": {"summary": "This method failed its check, against internal photoemission from one group on 12 channels and photoemission from seven groups on silicon. Between channels, a change in the insulator's conduction edge over the channel's valence edge was 0.68 eV off (root mean square), where 0.5 was allowed and predicting no change gives 0.70. A change of insulator was 0.69 eV off for electrons, against 0.64, and 0.87 for holes, against 0.92. Without silica, both were about twice as far off as predicting no change. Against internal photoemission, the conduction edges of insulators other than silica lay 0.5 eV too low on silicon, on average, and 0.5 eV too high on germanium. Barriers for holes were 0.7 eV too high on average, and Al₂O₃'s and HfO₂'s on silicon 0.9 to 2.3 eV too high. Nine of the alloy channels weren't compared, SiGe among them. The channel's gap, which the barrier for electrons subtracts, is unchecked, as are the density, the permittivity and the bonds.", "properties": {}}, "caveats": ["The potential feels no long-range field, and it sets where the ions near the interface end up, and so the interface's dipole. Melting eight pairs again in r²SCAN moved their mean barriers by up to 0.7 eV, and the standard errors leave that out.", "A stack has a gap if r²SCAN gives it over 0.3 eV at its one k-point. The others are averaged in, and the mean is unsound if they are the majority.", "By our own rule, a cell is partly crystallised if its cations' strongest Bragg peak is over half a perfect crystal's. Glassy ones have 0.15 to 0.4 of it, and some lie between.", "The hybrid's gaps of these glasses can miss those of real films by about 2 eV either way. Silica's is 9.9 eV against a measured 8.9 (Afanas'ev and Stesmans, 2000)."], "against_photoemission": "This very pair wasn't compared. In the check's SiO₂ on Si, the insulator's conduction edge over the channel's valence edge is 0.11 eV below the median of 3 series of measurements (whose values span 0.2 eV), and the barrier for holes is 1.13 eV above the median of 5 series of measurements (whose values span 0.5 eV). This design may miss by another amount.", "this_stack": {"electron_barrier_ev": 1.985, "hole_barrier_ev": 5.874, "r2scan_gap_at_one_k_point_ev": 1.051}, "mean_of_all_stacks": {"electron_barrier_ev": 2.781, "hole_barrier_ev": 5.078, "percent_with_a_gap": 80.0}, "partly_crystallised": false, "strongest_bragg_peak_of_the_cations": 0.26, "mean_atom_of_the_channel_faces": {"bonds_to_insulator_anions": 2.062, "bonds_to_insulator_cations": 0.0, "bonds_along_the_face": 0.0, "share_with_under_four_bonds": 0.062}, "largest_force_left_ev_angstrom": 0.054, "quench_ps": 13.8, "structure_from_learned_potential": {"lattice_angstrom": [[10.88, 0.0, 0.0], [0.0, 10.88, 0.0], [0.0, 0.0, 31.297]], "sites_fractional": [["Si", 0.0444, 0.0218, 0.4369], ["Si", 0.1897, 0.2746, 0.4547], ["Si", 0.996, 0.5719, 0.4374], ["Si", 0.2779, 0.7832, 0.4332], ["Si", 0.4598, 0.0119, 0.4297], ["Si", 0.7651, 0.2153, 0.4405], ["Si", 0.5479, 0.5308, 0.4312], ["Si", 0.7372, 0.7505, 0.4354], ["Si", 0.1214, 0.4021, 0.3978], ["Si", 0.3549, 0.1558, 0.3893], ["Si", 0.1359, 0.8824, 0.3893], ["Si", 0.3828, 0.6255, 0.3938], ["Si", 0.6425, 0.365, 0.3956], ["Si", 0.8907, 0.1168, 0.3919], ["Si", 0.6255, 0.8973, 0.3953], ["Si", 0.8645, 0.6461, 0.3865], ["Si", 0.0047, 0.2606, 0.3507], ["Si", 0.2577, 0.0097, 0.3461], ["Si", 0.0051, 0.7587, 0.3469], ["Si", 0.2547, 0.5025, 0.3498], ["Si", 0.5038, 0.2549, 0.3489], ["Si", 0.7563, 0.0021, 0.3484], ["Si", 0.5067, 0.7579, 0.3499], ["Si", 0.7516, 0.4982, 0.3482], ["Si", 0.125, 0.125, 0.3042], ["Si", 0.375, 0.375, 0.3042], ["Si", 0.125, 0.625, 0.3042], ["Si", 0.375, 0.875, 0.3042], ["Si", 0.625, 0.125, 0.3042], ["Si", 0.875, 0.375, 0.3042], ["Si", 0.625, 0.625, 0.3042], ["Si", 0.875, 0.875, 0.3042], ["Si", 0.0, 0.0, 0.2607], ["Si", 0.25, 0.25, 0.2607], ["Si", 0.0, 0.5, 0.2607], ["Si", 0.25, 0.75, 0.2607], ["Si", 0.5, 0.0, 0.2607], ["Si", 0.75, 0.25, 0.2607], ["Si", 0.5, 0.5, 0.2607], ["Si", 0.75, 0.75, 0.2607], ["Si", 0.125, 0.375, 0.2173], ["Si", 0.375, 0.125, 0.2173], ["Si", 0.125, 0.875, 0.2173], ["Si", 0.375, 0.625, 0.2173], ["Si", 0.625, 0.375, 0.2173], ["Si", 0.875, 0.125, 0.2173], ["Si", 0.625, 0.875, 0.2173], ["Si", 0.875, 0.625, 0.2173], ["Si", 0.0, 0.25, 0.1738], ["Si", 0.25, 0.0, 0.1738], ["Si", 0.0, 0.75, 0.1738], ["Si", 0.25, 0.5, 0.1738], ["Si", 0.5, 0.25, 0.1738], ["Si", 0.75, 0.0, 0.1738], ["Si", 0.5, 0.75, 0.1738], ["Si", 0.75, 0.5, 0.1738], ["Si", 0.125, 0.125, 0.1304], ["Si", 0.375, 0.375, 0.1304], ["Si", 0.125, 0.625, 0.1304], ["Si", 0.375, 0.875, 0.1304], ["Si", 0.625, 0.125, 0.1304], ["Si", 0.875, 0.375, 0.1304], ["Si", 0.625, 0.625, 0.1304], ["Si", 0.875, 0.875, 0.1304], ["Si", 0.0003, 0.0018, 0.0878], ["Si", 0.2536, 0.2408, 0.0872], ["Si", 0.0018, 0.4945, 0.0887], ["Si", 0.2498, 0.7464, 0.0881], ["Si", 0.5046, 0.9923, 0.0862], ["Si", 0.7505, 0.248, 0.0857], ["Si", 0.5035, 0.4967, 0.0857], ["Si", 0.7546, 0.7416, 0.0845], ["Si", 0.1094, 0.3517, 0.048], ["Si", 0.3778, 0.1158, 0.0431], ["Si", 0.1264, 0.8763, 0.0472], ["Si", 0.3643, 0.6122, 0.0446], ["Si", 0.6263, 0.3717, 0.0402], ["Si", 0.8724, 0.1148, 0.0423], ["Si", 0.6238, 0.8602, 0.0404], ["Si", 0.8832, 0.6088, 0.0421], ["Si", 0.9801, 0.2483, 0.9968], ["Si", 0.2744, 0.9659, 0.002], ["Si", 0.9968, 0.7584, 0.0052], ["Si", 0.2387, 0.4653, 0.0081], ["Si", 0.5178, 0.2217, 0.9996], ["Si", 0.7257, 0.0135, 0.9997], ["Si", 0.4701, 0.7499, 0.0007], ["Si", 0.7816, 0.4632, 0.9967], ["O", 0.2222, 0.7131, 0.5633], ["O", 0.5234, 0.1978, 0.7754], ["O", 0.2093, 0.3771, 0.6773], ["Si", 0.9522, 0.7831, 0.5965], ["O", 0.8561, 0.4428, 0.7717], ["Si", 0.4661, 0.2573, 0.8202], ["O", 0.8737, 0.2837, 0.7081], ["O", 0.0037, 0.0855, 0.6861], ["O", 0.9793, 0.9067, 0.6247], ["O", 0.2035, 0.5644, 0.8291], ["Si", 0.0755, 0.9946, 0.6531], ["O", 0.7566, 0.1912, 0.5624], ["O", 0.5068, 0.4397, 0.6913], ["O", 0.6319, 0.7754, 0.7279], ["O", 0.7032, 0.5397, 0.8273], ["O", 0.5383, 0.0561, 0.5554], ["O", 0.4545, 0.974, 0.6357], ["Si", 0.3515, 0.3123, 0.9381], ["O", 0.4388, 0.6943, 0.5213], ["Si", 0.9596, 0.8015, 0.4929], ["Si", 0.5084, 0.5685, 0.5298], ["O", 0.2617, 0.1351, 0.5456], ["Si", 0.5603, 0.0665, 0.8005], ["Si", 0.9745, 0.1825, 0.7239], ["O", 0.3691, 0.9015, 0.5514], ["O", 0.5486, 0.5854, 0.8841], ["O", 0.0896, 0.2721, 0.7385], ["O", 0.1737, 0.9208, 0.6827], ["Al", 0.5061, 0.9256, 0.5869], ["Si", 0.8268, 0.8614, 0.9361], ["O", 0.8694, 0.2743, 0.4719], ["O", 0.4456, 0.0546, 0.4786], ["O", 0.4398, 0.5431, 0.8099], ["O", 0.9813, 0.7941, 0.5455], ["O", 0.3229, 0.3164, 0.4775], ["Si", 0.0827, 0.6402, 0.8478], ["O", 0.0659, 0.5986, 0.897], ["O", 0.0392, 0.1822, 0.954], ["O", 0.6101, 0.8121, 0.5825], ["O", 0.099, 0.3362, 0.4918], ["O", 0.0164, 0.4931, 0.71], ["Si", 0.8435, 0.0124, 0.7892], ["O", 0.7091, 0.0555, 0.807], ["O", 0.0927, 0.7925, 0.8473], ["O", 0.5109, 0.6671, 0.9567], ["O", 0.9178, 0.3725, 0.5461], ["O", 0.4781, 0.2396, 0.949], ["Si", 0.8724, 0.4266, 0.7208], ["Si", 0.0232, 0.9192, 0.865], ["O", 0.0122, 0.1519, 0.5579], ["O", 0.1602, 0.6992, 0.7092], ["Si", 0.83, 0.563, 0.8012], ["O", 0.0363, 0.698, 0.4652], ["O", 0.8814, 0.3558, 0.9832], ["Si", 0.5182, 0.874, 0.7346], ["O", 0.9415, 0.8788, 0.9052], ["O", 0.7574, 0.9876, 0.9491], ["O", 0.5118, 0.484, 0.4827], ["Si", 0.4298, 0.3645, 0.5076], ["O", 0.2918, 0.7449, 0.6428], ["O", 0.3858, 0.3446, 0.6232], ["Si", 0.2446, 0.384, 0.6271], ["Al", 0.0173, 0.6598, 0.6891], ["O", 0.629, 0.3435, 0.6354], ["Si", 0.5622, 0.505, 0.8385], ["O", 0.5571, 0.3575, 0.8432], ["O", 0.091, 0.7382, 0.9654], ["O", 0.5636, 0.9937, 0.7095], ["O", 0.2481, 0.7907, 0.4852], ["O", 0.8224, 0.7139, 0.5995], ["O", 0.106, 0.0351, 0.8841], ["Si", 0.3023, 0.4763, 0.8034], ["O", 0.4735, 0.1902, 0.6776], ["O", 0.9234, 0.5019, 0.4761], ["O", 0.4095, 0.4648, 0.5466], ["Si", 0.1516, 0.1609, 0.578], ["Si", 0.7827, 0.7766, 0.7353], ["Al", 0.3895, 0.0561, 0.5291], ["Si", 0.146, 0.4013, 0.7222], ["O", 0.0001, 0.9392, 0.4785], ["O", 0.1606, 0.2999, 0.5972], ["O", 0.156, 0.068, 0.6184], ["O", 0.1641, 0.5166, 0.9668], ["O", 0.8809, 0.736, 0.6985], ["O", 0.8147, 0.7837, 0.4796], ["O", 0.4835, 0.1202, 0.8434], ["Si", 0.2581, 0.7992, 0.6905], ["O", 0.689, 0.1287, 0.4731], ["O", 0.7775, 0.5012, 0.6936], ["O", 0.223, 0.5243, 0.6139], ["O", 0.8041, 0.6829, 0.774], ["O", 0.9559, 0.5904, 0.8267], ["O", 0.6379, 0.5893, 0.5529], ["Si", 0.1536, 0.6351, 0.9361], ["O", 0.372, 0.436, 0.9116], ["O", 0.7337, 0.764, 0.9162], ["O", 0.7283, 0.5217, 0.9533], ["O", 0.249, 0.2232, 0.9162], ["Al", 0.6411, 0.495, 0.6663], ["O", 0.3833, 0.8213, 0.7186], ["Si", 0.3168, 0.7751, 0.5299], ["O", 0.3343, 0.332, 0.8164], ["Al", 0.6529, 0.6355, 0.9272], ["O", 0.6689, 0.0886, 0.6422], ["O", 0.1389, 0.1302, 0.454], ["O", 0.5293, 0.27, 0.5216], ["Al", 0.7284, 0.22, 0.6217], ["O", 0.639, 0.6405, 0.4482], ["O", 0.8221, 0.9105, 0.7526], ["Si", 0.675, 0.6857, 0.5932], ["Si", 0.5392, 0.0606, 0.6649], ["O", 0.3903, 0.8788, 0.4293], ["O", 0.628, 0.1235, 0.9958], ["O", 0.3215, 0.3539, 0.9876], ["Si", 0.1495, 0.1141, 0.9265], ["O", 0.8769, 0.8244, 0.9837], ["O", 0.5092, 0.9332, 0.7833], ["O", 0.6246, 0.6205, 0.6349], ["O", 0.9313, 0.9661, 0.8278], ["Al", 0.6363, 0.1524, 0.5249], ["Si", 0.9012, 0.2441, 0.5713], ["Si", 0.4899, 0.3258, 0.6592], ["O", 0.2373, 0.4641, 0.7561], ["O", 0.9214, 0.1209, 0.7665], ["Al", 0.4112, 0.5883, 0.9168], ["O", 0.2145, 0.0162, 0.958], ["Si", 0.2038, 0.6675, 0.6114], ["Si", 0.9558, 0.3707, 0.4962], ["O", 0.8828, 0.2627, 0.6217], ["O", 0.376, 0.8613, 0.9877], ["O", 0.2848, 0.68, 0.9186], ["O", 0.0521, 0.6869, 0.6254]]}, "structure_after_r2scan": {"lattice_angstrom": [[10.88, 0.0, 0.0], [0.0, 10.88, 0.0], [0.0, 0.0, 31.297]], "sites_fractional": [["Si", 0.0392, 0.0327, 0.4345], ["Si", 0.184, 0.2829, 0.4528], ["Si", 0.9971, 0.5872, 0.4375], ["Si", 0.2776, 0.793, 0.4308], ["Si", 0.4594, 0.0213, 0.4275], ["Si", 0.7629, 0.2366, 0.4363], ["Si", 0.5441, 0.5394, 0.4286], ["Si", 0.7323, 0.758, 0.4331], ["Si", 0.1193, 0.4122, 0.3975], ["Si", 0.3476, 0.1628, 0.3885], ["Si", 0.1315, 0.8886, 0.3887], ["Si", 0.3797, 0.6331, 0.3927], ["Si", 0.6345, 0.3714, 0.3934], ["Si", 0.8874, 0.1271, 0.3906], ["Si", 0.6233, 0.9063, 0.3943], ["Si", 0.86, 0.6474, 0.3863], ["Si", 0.0079, 0.2645, 0.35], ["Si", 0.2575, 0.0107, 0.3455], ["Si", 0.0048, 0.7584, 0.3468], ["Si", 0.2557, 0.5049, 0.3492], ["Si", 0.5013, 0.2536, 0.3478], ["Si", 0.7579, 0.0052, 0.3475], ["Si", 0.5082, 0.7615, 0.3492], ["Si", 0.751, 0.4995, 0.3471], ["Si", 0.125, 0.125, 0.3042], ["Si", 0.375, 0.375, 0.3042], ["Si", 0.125, 0.625, 0.3042], ["Si", 0.375, 0.875, 0.3042], ["Si", 0.625, 0.125, 0.3042], ["Si", 0.875, 0.375, 0.3042], ["Si", 0.625, 0.625, 0.3042], ["Si", 0.875, 0.875, 0.3042], ["Si", 0.0, 0.0, 0.2607], ["Si", 0.25, 0.25, 0.2607], ["Si", 0.0, 0.5, 0.2607], ["Si", 0.25, 0.75, 0.2607], ["Si", 0.5, 0.0, 0.2607], ["Si", 0.75, 0.25, 0.2607], ["Si", 0.5, 0.5, 0.2607], ["Si", 0.75, 0.75, 0.2607], ["Si", 0.125, 0.375, 0.2173], ["Si", 0.375, 0.125, 0.2173], ["Si", 0.125, 0.875, 0.2173], ["Si", 0.375, 0.625, 0.2173], ["Si", 0.625, 0.375, 0.2173], ["Si", 0.875, 0.125, 0.2173], ["Si", 0.625, 0.875, 0.2173], ["Si", 0.875, 0.625, 0.2173], ["Si", 0.0, 0.25, 0.1738], ["Si", 0.25, 0.0, 0.1738], ["Si", 0.0, 0.75, 0.1738], ["Si", 0.25, 0.5, 0.1738], ["Si", 0.5, 0.25, 0.1738], ["Si", 0.75, 0.0, 0.1738], ["Si", 0.5, 0.75, 0.1738], ["Si", 0.75, 0.5, 0.1738], ["Si", 0.125, 0.125, 0.1304], ["Si", 0.375, 0.375, 0.1304], ["Si", 0.125, 0.625, 0.1304], ["Si", 0.375, 0.875, 0.1304], ["Si", 0.625, 0.125, 0.1304], ["Si", 0.875, 0.375, 0.1304], ["Si", 0.625, 0.625, 0.1304], ["Si", 0.875, 0.875, 0.1304], ["Si", 0.9994, 0.0025, 0.0877], ["Si", 0.2525, 0.2417, 0.0869], ["Si", 0.0003, 0.495, 0.0888], ["Si", 0.2481, 0.7472, 0.0879], ["Si", 0.5031, 0.993, 0.0858], ["Si", 0.7491, 0.2491, 0.0856], ["Si", 0.5016, 0.4976, 0.0854], ["Si", 0.754, 0.7423, 0.0842], ["Si", 0.1057, 0.3514, 0.0479], ["Si", 0.3748, 0.1155, 0.0422], ["Si", 0.1234, 0.8762, 0.0465], ["Si", 0.3598, 0.611, 0.0439], ["Si", 0.6233, 0.372, 0.0396], ["Si", 0.8701, 0.1149, 0.0422], ["Si", 0.6216, 0.8598, 0.0396], ["Si", 0.8816, 0.6082, 0.0416], ["Si", 0.9752, 0.2496, 0.9967], ["Si", 0.2706, 0.9652, 0.0012], ["Si", 0.9955, 0.7565, 0.0043], ["Si", 0.2319, 0.4655, 0.0069], ["Si", 0.5156, 0.221, 0.9991], ["Si", 0.7226, 0.0148, 0.9995], ["Si", 0.4643, 0.7504, 0.0008], ["Si", 0.7785, 0.4635, 0.9964], ["O", 0.2194, 0.7257, 0.5611], ["O", 0.5179, 0.2058, 0.7719], ["O", 0.2042, 0.3908, 0.6742], ["Si", 0.947, 0.7963, 0.5932], ["O", 0.8488, 0.4554, 0.7687], ["Si", 0.4599, 0.2655, 0.8168], ["O", 0.8706, 0.2934, 0.7058], ["O", 0.0023, 0.0953, 0.6839], ["O", 0.9732, 0.9191, 0.6222], ["O", 0.1905, 0.5684, 0.8267], ["Si", 0.0718, 0.0042, 0.6503], ["O", 0.7482, 0.1939, 0.5596], ["O", 0.5019, 0.4506, 0.6879], ["O", 0.6277, 0.7889, 0.7241], ["O", 0.6912, 0.5529, 0.8228], ["O", 0.532, 0.0671, 0.5538], ["O", 0.4421, 0.9844, 0.6325], ["Si", 0.347, 0.311, 0.9375], ["O", 0.4356, 0.7056, 0.5188], ["Si", 0.9515, 0.8188, 0.4898], ["Si", 0.505, 0.5798, 0.5268], ["O", 0.2556, 0.1428, 0.5425], ["Si", 0.5561, 0.0756, 0.7975], ["Si", 0.9715, 0.1925, 0.7215], ["O", 0.364, 0.9131, 0.547], ["O", 0.5432, 0.5855, 0.8835], ["O", 0.0868, 0.2821, 0.7354], ["O", 0.1697, 0.9276, 0.6791], ["Al", 0.4975, 0.9365, 0.584], ["Si", 0.8207, 0.8606, 0.9354], ["O", 0.864, 0.3186, 0.4621], ["O", 0.4573, 0.0709, 0.4767], ["O", 0.4292, 0.5522, 0.809], ["O", 0.9763, 0.8085, 0.5424], ["O", 0.317, 0.3266, 0.4763], ["Si", 0.0724, 0.6461, 0.847], ["O", 0.0569, 0.6033, 0.8958], ["O", 0.0348, 0.1838, 0.9536], ["O", 0.6019, 0.8229, 0.5814], ["O", 0.0931, 0.3342, 0.4921], ["O", 0.011, 0.5031, 0.7074], ["Si", 0.8404, 0.0217, 0.7869], ["O", 0.7051, 0.0659, 0.8036], ["O", 0.0854, 0.7978, 0.8452], ["O", 0.5043, 0.6664, 0.9563], ["O", 0.906, 0.3743, 0.5431], ["O", 0.4738, 0.2392, 0.9485], ["Si", 0.8675, 0.4364, 0.7182], ["Si", 0.0151, 0.9236, 0.8636], ["O", 0.0054, 0.1563, 0.556], ["O", 0.1536, 0.7079, 0.7066], ["Si", 0.821, 0.5747, 0.7986], ["O", 0.0294, 0.725, 0.4592], ["O", 0.8782, 0.3568, 0.9816], ["Si", 0.5119, 0.884, 0.7319], ["O", 0.9298, 0.878, 0.9019], ["O", 0.7574, 0.9889, 0.949], ["O", 0.5083, 0.4924, 0.4806], ["Si", 0.4239, 0.3757, 0.506], ["O", 0.2878, 0.748, 0.6408], ["O", 0.379, 0.3601, 0.6197], ["Si", 0.2366, 0.3947, 0.6237], ["Al", 0.0112, 0.6709, 0.6861], ["O", 0.6216, 0.3516, 0.632], ["Si", 0.5537, 0.5138, 0.8368], ["O", 0.552, 0.3656, 0.8387], ["O", 0.091, 0.7397, 0.9644], ["O", 0.549, 0.0057, 0.7066], ["O", 0.2409, 0.7934, 0.4826], ["O", 0.8173, 0.7271, 0.5962], ["O", 0.0975, 0.0376, 0.8837], ["Si", 0.2932, 0.4842, 0.8018], ["O", 0.4605, 0.2019, 0.6736], ["O", 0.9484, 0.5289, 0.4828], ["O", 0.405, 0.4784, 0.5444], ["Si", 0.1456, 0.1684, 0.5749], ["Si", 0.7781, 0.7885, 0.7322], ["Al", 0.3862, 0.0684, 0.5253], ["Si", 0.1415, 0.4124, 0.7194], ["O", 0.9895, 0.9582, 0.4772], ["O", 0.1546, 0.3068, 0.5947], ["O", 0.1527, 0.0763, 0.6156], ["O", 0.1578, 0.5153, 0.9649], ["O", 0.8753, 0.7472, 0.6952], ["O", 0.8066, 0.7966, 0.4778], ["O", 0.4782, 0.129, 0.8399], ["Si", 0.2532, 0.8059, 0.6879], ["O", 0.6966, 0.1508, 0.4716], ["O", 0.7735, 0.5085, 0.6896], ["O", 0.2087, 0.5328, 0.6093], ["O", 0.7995, 0.6943, 0.7707], ["O", 0.9442, 0.5993, 0.8257], ["O", 0.6349, 0.602, 0.5496], ["Si", 0.1488, 0.6349, 0.9348], ["O", 0.369, 0.4336, 0.9102], ["O", 0.7241, 0.7658, 0.9158], ["O", 0.7244, 0.5225, 0.9529], ["O", 0.2449, 0.2216, 0.9151], ["Al", 0.6367, 0.5026, 0.6628], ["O", 0.3777, 0.8281, 0.7163], ["Si", 0.3125, 0.7851, 0.5266], ["O", 0.3274, 0.3388, 0.8132], ["Al", 0.6466, 0.6362, 0.9275], ["O", 0.657, 0.0978, 0.6399], ["O", 0.1381, 0.1368, 0.452], ["O", 0.521, 0.2803, 0.5214], ["Al", 0.7182, 0.2259, 0.6177], ["O", 0.6353, 0.6475, 0.4471], ["O", 0.818, 0.9222, 0.7495], ["Si", 0.6701, 0.6971, 0.5901], ["Si", 0.5259, 0.0716, 0.6617], ["O", 0.3913, 0.8879, 0.4325], ["O", 0.6269, 0.1253, 0.9933], ["O", 0.3142, 0.3539, 0.9863], ["Si", 0.1441, 0.1146, 0.9265], ["O", 0.8756, 0.8184, 0.9814], ["O", 0.5058, 0.9417, 0.7806], ["O", 0.622, 0.628, 0.6315], ["O", 0.9272, 0.9733, 0.8252], ["Al", 0.6268, 0.1609, 0.5209], ["Si", 0.8923, 0.2467, 0.5683], ["Si", 0.482, 0.3375, 0.6558], ["O", 0.2326, 0.4741, 0.7536], ["O", 0.9184, 0.1303, 0.764], ["Al", 0.4062, 0.5862, 0.9169], ["O", 0.2088, 0.015, 0.9572], ["Si", 0.1972, 0.677, 0.6084], ["Si", 0.9553, 0.3861, 0.4946], ["O", 0.8727, 0.2667, 0.6187], ["O", 0.3708, 0.8601, 0.9856], ["O", 0.2788, 0.676, 0.9153], ["O", 0.0465, 0.7002, 0.6225]]}, "definitions": "The barrier for holes is the channel's valence edge less the insulator's, and that for electrons is the insulator's conduction edge less the channel's. By our own rule, the glass's valence edge passes over one filled level for every 20 anions, which in oxides usually puts it 0.2 to 0.7 eV under the highest, and with nitrogen can put it further. Its conduction edge passes over up to as many empty levels that are spread over fewer than ten atoms.", "run_times": ["r²SCAN and HSE06 on the channel's crystal in our DFT code (8 atoms): 26 s on 16 vCPUs (Intel Xeon).", "melt, quench and vibrations of the glass with PET-MAD, 6 runs (116 atoms): 2,184 to 2,346 s each on 4 vCPUs (AMD EPYC).", "r²SCAN relaxation of the glass in our DFT code, 6 runs (116 atoms): 107 to 225 s each on 16 vCPUs (AMD EPYC, Intel Xeon).", "levels of the glass in our DFT code, once with HSE06 and twice with dielectric-dependent PBE0, 6 runs (116 atoms): 189 to 423 s each on 16 vCPUs (AMD EPYC).", "melt and quench of the insulator on the channel with PET-MAD, 10 runs (220 atoms): 942 to 1,181 s each on 16 vCPUs (AMD EPYC).", "r²SCAN relaxation of the stack in our DFT code, 10 runs (220 atoms): 77 to 316 s each on 16 vCPUs (AMD EPYC, Intel Xeon)."]}